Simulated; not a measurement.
{"formula": "BiCuF6", "space_group": "R-3", "property": "vacancy", "of": {"defect": "F vacancy", "charge": 0}, "method": {"name": "r²SCAN supercell, relaxed in a fixed cell", "program": "dft", "known_error": "In 25 pure metals the vacancy's energy was 0.3 eV from the measured one on average and up to 1.1 eV off, and five vacancies other than O's in compounds with a gap were 0.2 to 1.1 eV too low; no alloy or metallic compound was checked, and of magnetic compounds only two oxides, whose O vacancies were 0.3 and 0.9 eV too high."}, "notes": ["It is in an antiferromagnetic supercell of 64 atoms that repeats every 10.5 Å.", "In the compound the chemical potential of F is at most its element's, and wherever it is lower, the vacancy costs less by as much.", "Only the neutral defect was calculated, though in a crystal with a gap a charged one may cost less.", "The values leave out spin–orbit coupling.", "The remaining notes are on the crystal's structure and ground state.", "r²SCAN can choose the wrong magnetic order, or give one to a crystal that really has none."], "caution": "The crystal's structure or ground state is in some doubt; see the notes after the results.", "values": {"formation_energy_with_its_atom_put_in_its_element_eV": 1.8, "the_same_with_no_atom_moved_eV": 2.53, "element_as": "F₂ molecules", "change_of_net_moment_muB": 1.0}, "structure": {"cell": {"a": 5.244, "c": 14.45}, "sites": [["Bi", "3a", 0, 0, 0], ["Cu", "3b", 0, 0, 0.5], ["F", "18f", 0.0365, 0.3773, 0.2432]], "relaxed_in": "r²SCAN", "starting_structure": "a calculated one, made by putting other elements into a structure from the Materials Project or the Crystallography Open Database and relaxing it with the learned potential PET-OMat"}, "ground_state": {"method": "r²SCAN", "program": "dft", "energy_above_hull_meV_per_atom": 31, "magnetic_order": "antiferromagnetic"}, "notes_on_the_results": {"notes": ["A magnetic order or a slight distortion makes its F atoms unlike, and this is the cheapest that was calculated.", "Relaxing moves the nearest atoms: 1 Cu by 0.04 Å outwards; 1 Bi by 0.16 Å inwards. The distances that shorten by 0.4 Å or more, to under 3.6 Å, are 2 Bi–F from 3.66 to 3.22 Å, 1 Bi–F from 3.99 to 3.55 Å, 1 Cu–F from 3.87 to 3.45 Å and 2 F–F from 3.19 to 2.75 Å.", "The crystal's gap in r²SCAN is 0.96 eV, and the vacancy leaves 1.0 electrons in it, about 0.5 eV above the valence band.", "A learned potential (PET-OMat) gave DFT its first guesses, and found no other low minimum by pushing the atoms around this vacancy. From the undistorted crystal, DFT reached the same energy. Also relaxed: another F, at the same energy (its largest move is F's 0.40 Å and its highest filled level lies about 0.6 eV above the valence band); a third F, 0.01 eV higher (its largest move is F's 0.40 Å and its highest filled level lies about 0.5 eV above the valence band).", "The remaining notes are on the crystal's structure and ground state.", "In its magnetic order, a distortion strains the crystal by up to 0.3%, which is averaged out in the structure that is given.", "Without a U, the gap in r²SCAN of a compound with moments on an open d shell can be several times too narrow."]}, "run_times": {"this_property": ["The learned potential PET-OMat, relaxations of a supercell with a vacancy (63 atoms, 3 defect positions): 96 s on 16 vCPUs (AMD EPYC).", "r²SCAN relaxation in a fixed cell, 7 runs (12 k-points, spin-polarised): from 1.9 min (64 atoms, 7 steps) to 3.0 min (63 atoms, 8 steps) on 16 vCPUs (Intel Xeon), summing to 17 min.", "r²SCAN single point, 9 runs (spin-polarised): from 9 s (16 atoms, 48 k-points) to 5.3 min (64 atoms, 48 k-points) on 16 vCPUs (Intel Xeon), summing to 21 min.", "Together these used 10 vCPU-hours.", "Its runs, timed or not, include those on the perfect crystal, but not any shared ones behind its element's energy."]}}